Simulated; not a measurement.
{"formula": "NaLiGa2Cl8", "space_group": "I-4m2", "property": "orbital make-up of the electronic states", "method": {"name": "r²SCAN+rVV10, with Löwdin's projections of the states", "program": "our DFT code", "known_error": "In our tests on 61 crystals, our DFT code and VASP agreed within 0.05 eV on a centre and 1 point on a share nine times in ten, but another choice of orbitals often changes a share by 10 to 60% of itself, and typically moves a centre by 0.1 eV, or by 0.3 for an early metal's d and 0.7 for a metal's p."}, "notes": ["Our DFT code projects the states on free atoms' orbitals, made orthogonal by Löwdin's method, and our own script averages over energy, so counts and shares are approximate.", "A shell's centre is the mean energy of the middle 80% of its filled states, over all its element's atoms, and its marks are the means around their 10% and 90% points. Its count includes its share of the bonds, so a formally empty shell has one too.", "Energies are from the valence-band top, and states are counted down to −17 eV. A shell may have gaps between its marks, so its centre is a mean and needn't be a level. Weight in a distant band can pull a mark far out, and the centre too.", "The shares of the highest filled and the lowest empty state are means over any states that are degenerate with them. Those within 0.3 eV can differ, since a flatter band nearby can outweigh that state.", "The rest of the states lies in shells that aren't named, such as most elements' outer s, or in no orbital, as between the atoms. At the lowest empty state it is so large that the named shells are a poor description. Most metals' empty p shells aren't projected on, so their neighbours' counts and shares take in part of that weight.", "The remaining notes are on the crystal's structure and ground state.", "The gap of a halide in r²SCAN+rVV10 is typically 25 to 35% too narrow, by our tests."], "caution": "The crystal's structure or ground state is in some doubt; see the notes after the results.", "values": {"filled_shells": {"Ga 4s": {"electrons_per_atom": 0.8, "centre_eV": -7.63, "lower_mark_eV": -14.3, "upper_mark_eV": -4.9}, "Ga 4p": {"electrons_per_atom": 1.5, "centre_eV": null, "lower_mark_eV": null, "upper_mark_eV": -1.8}, "Cl 3p": {"electrons_per_atom": 5.5, "centre_eV": -1.21, "lower_mark_eV": -3.4, "upper_mark_eV": -0.2}}, "shares_within_0.3_eV_of_the_valence_band_top_percent": {"Cl 3p": 99, "the rest": 1}, "shares_within_0.3_eV_of_the_conduction_band_bottom_percent": {"Ga 4s": 40, "Cl 3p": 23, "the rest": 36}, "shares_of_the_highest_filled_state_percent": {"Cl 3p": 99, "the rest": 1}, "shares_of_the_lowest_empty_state_percent": {"Ga 4s": 39, "Cl 3p": 20, "the rest": 41}}, "structure": {"cell": {"a": 8.838, "c": 7.773}, "sites": [["Na", "2a", 0, 0, 0], ["Li", "2c", 0, 0.5, 0.25], ["Ga", "2b", 0, 0, 0.5], ["Ga", "2d", 0, 0.5, 0.75], ["Cl", "8i", 0.1947, 0, 0.6729], ["Cl", "8i", 0.3093, 0, 0.0732]], "relaxed_in": "r²SCAN+rVV10", "starting_structure": "a calculated one from the Alexandria database"}, "ground_state": {"method": "r²SCAN+rVV10", "program": "our DFT code", "energy_above_hull_meV_per_atom": 60, "magnetic_order": "none"}, "notes_on_the_results": {"notes": ["Part of Ga 4p lies far down, among the s bands, which pull its lower mark down to −14.4 eV, and can pull its centre too, which comes out at −6.66 eV, so neither is given as a value.", "The remaining notes are on the crystal's structure and ground state.", "The crystal's relaxation moved far from the starting structure.", "The crystal's strongest bonds, judged by their lengths, formed chains before its relaxation, and now form a three-dimensional network."]}, "run_times": {"this_property": ["Our DFT code, r²SCAN+rVV10 single point with density of states (12 atoms, 5×5×5 k-mesh, 10×10×10 k-mesh for the density of states): 36 s on 16 vCPUs (Intel Xeon)."]}}